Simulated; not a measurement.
{"formula": "CaV3(P2O7)2", "space_group": "P2_1/c", "property": "band gap", "method": {"name": "HSE06, without phonons or spin–orbit coupling", "program": "dft", "known_error": "In our tests on seven magnetic oxides of Ti or V, HSE06's gap was 0.9 to 2.2 eV wider than the measured one."}, "notes": ["Whether the gap is direct is judged in the zone of the magnetic cell, which is twice as large as the crystal's primitive cell and folds its bands.", "Excitations within a partly filled d shell can absorb light far below this gap.", "The remaining notes are on the crystal's structure and ground state.", "r²SCAN+U can choose the wrong magnetic order, or give one to a crystal that really has none."], "values": {"band_gap_eV": 4.04, "gap_type": "direct", "least_direct_gap_eV": 4.04, "sizes_of_the_largest_moments_within_atomic_spheres_μB": {"V": 2.26}}, "structure": {"cell": {"a": 7.47, "b": 7.665, "c": 9.549, "beta": 111.51}, "sites": [["Ca", "2a", 0, 0, 0], ["V", "2b", 0.5, 0, 0], ["V", "4e", 0.3155, 0.1311, 0.4753], ["P", "4e", 0.0956, 0.0662, 0.7045], ["P", "4e", 0.3716, 0.7056, 0.1885], ["O", "4e", 0.1052, 0.5267, 0.802], ["O", "4e", 0.1192, 0.1949, 0.5923], ["O", "4e", 0.1704, 0.6206, 0.1736], ["O", "4e", 0.2226, 0.1149, 0.8686], ["O", "4e", 0.3206, 0.6225, 0.6052], ["O", "4e", 0.4642, 0.5805, 0.1115], ["O", "4e", 0.4824, 0.7164, 0.357]], "relaxed_in": "r²SCAN+U (U = 1 eV on V)", "starting_structure": "a calculated one from the Alexandria database"}, "ground_state": {"method": "r²SCAN+U", "program": "dft", "energy_above_hull_meV_per_atom": 3, "band_gap_eV": 3.07, "magnetic_order": "antiferromagnetic"}, "run_times": {"this_property": ["HSE06 single point with band energies (88 atoms, 9 k-points, bands at 1 k-point, spin-polarised): 2.0 min on 32 vCPUs (AMD EPYC)."]}}